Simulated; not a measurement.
{"formula": "Ti2Pd3Cu2", "space_group": "C2/m", "property": "electric field gradients and quadrupole couplings", "method": {"name": "r²SCAN", "program": "our DFT code", "known_error": "In our tests on 74 crystals, 83 quadrupole couplings of various elements lay typically 10% from the measured ones, and within 25% four times in five, though small ones can be far off."}, "notes": ["The gradients are for atoms at rest. Vzz is the tensor's principal value of largest size. A coupling is the size of eQVzz/h, for the isotope's tabulated quadrupole moment Q (Stone, IAEA, INDC(NDS)-0833, 2021). A site's number counts its element's sites in the structure's order."], "caution": "Some of these results are doubtful; see the notes after them.", "structure": {"cell": {"a": 8.727, "b": 3.736, "c": 6.082, "beta": 95.02}, "sites": [["Ti", "4i", 0.4202, 0, 0.2742], ["Pd", "2a", 0, 0, 0], ["Pd", "4i", 0.2882, 0, 0.8377], ["Cu", "4i", 0.1363, 0, 0.4337]], "relaxed_in": "r²SCAN", "starting_structure": "a calculated one from the Alexandria database"}, "values": {"sites": {"Ti": {"Vzz_1e21_V_per_m2": -1.22, "asymmetry": 0.71, "isotope": "49Ti", "quadrupole_coupling_size_MHz": 7.28, "highest_NQR_line_MHz": 1.48}, "Pd1": {"Vzz_1e21_V_per_m2": -16.2, "asymmetry": 0.18, "isotope": "105Pd", "quadrupole_coupling_size_MHz": 258, "highest_NQR_line_MHz": 76.8}, "Pd2": {"Vzz_1e21_V_per_m2": -2.19, "asymmetry": 0.95, "isotope": "105Pd", "quadrupole_coupling_size_MHz": 35.0, "highest_NQR_line_MHz": 9.31}, "Cu": {"Vzz_1e21_V_per_m2": -2.0, "asymmetry": 0.78, "Vzz_axis": "towards a neighbouring Pd", "isotope": "63Cu", "quadrupole_coupling_size_MHz": 10.7, "highest_NQR_line_MHz": 5.85}}}, "ground_state": {"method": "r²SCAN", "program": "our DFT code", "energy_above_hull_meV_per_atom": 50, "magnetic_order": "none"}, "notes_on_the_results": {"notes": ["By Löwdin's projections, Cu's d orbitals hold 9.68 electrons, and dxy + dx²−y² − (dxz + dyz)/2 − dz² is −0.03, with z along the axis of Vzz. These counts move charge from anions to cations, so they compare only between sites with like neighbours, and to about 0.03 electron. A positive imbalance makes Vzz more positive, but uneven p orbitals, which aren't counted, often outweigh it.", "The gradient at Pd1 and Pd2 is what is left of large parts that cancel. In our repeats of gradients over 0.3 × 10²¹ V/m² that passed our other checks, our DFT code's and VASP's sizes differed by over a quarter at 3 of 36 sites of Pd and 12 of 55 of Pt.", "At Ti, Pd1 and Pd2, a coarser mesh of k-points may change the gradient by up to a quarter, or by 0.04 × 10²¹ V/m² where it is small.", "Where the asymmetry is near 1, Vzz's sign and axis say little."]}, "run_times": {"this_property": ["Our DFT code, r²SCAN single point with electric field gradients, 2 runs (7 atoms): 18 s (1,944 k-points) and 38 s (4,200 k-points) on 16 vCPUs (AMD EPYC).", "Our DFT code, r²SCAN single point (7 atoms, 960 k-points): 17 s on 16 vCPUs (AMD EPYC).", "Together these used 19 vCPU-minutes."]}}